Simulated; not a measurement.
{"formula": "MgAl2O4", "space_group": "Fd-3m", "property": "a dopant's or impurity's charge states, levels and formation energy", "of": {"defect": "Be on Mg's site"}, "series": ["Guests on Mg's site in MgAl2O4 (Fd-3m)", "Be on Mg's site in different crystals"], "results": {"r²SCAN": {"method": {"name": "r²SCAN supercell at one k-point, searched from several starting structures in PBEsol, corrected for its size, and set against HSE06's band edges, with the energies of the states that are stable or nearly so from a larger supercell of 182 atoms", "program": "VASP 6.6.1 for the supercells and the alignment of the band edges, and our DFT code for the host's permittivities, gap in HSE06 and competing phases, with our own scripts for the search, the relaxations and the size correction", "known_error": "As it's run here, against 16 measured levels of s and p elements on a site (12 in Si or Ge), this method was 0.09 eV off on average, or 7% of the gap (34% at worst), where guessing mid-gap is 31% off. That passed our mark. It gave no value for 2 more. The tests of the method as it's run here weren't blind: the calculation, and our rules for which values count, were refined after results on those cases had been seen, though nothing was fitted to them. Localised holes have come out as much as 0.8 eV too deep, which for Zn in Ga₂O₃ was 108% of the measured depth. Formation energies were checked only for 8 interstitial 3d metals in Si, and were 0.43 eV (16%) from measured ones on average, and mostly too low.", "formation_energies": "They are VASP's, all lowered by 0.06 eV, which is our DFT code's difference from it on single points at a charge of 0, each with its own elements. That is because VASP's PAW files here are lighter."}, "values": {"host_band_gap_in_HSE06_eV": 7.18, "stable_charges": [1, 0], "transition_levels": [{"charges": "+1/0", "rests_on": "the carrier's orbital in the distorted cell without it, which avoids self-interaction", "above_valence_band_eV": 1.16, "below_conduction_band_eV": 6.02, "kind": "hole localised at the defect"}], "formation_energy_with_fermi_level_at_valence_band_top_eV": {"+2": 0.14, "+1": -0.49, "0": 0.67}, "formation_energy_with_fermi_level_in_mid_gap_eV": 0.67, "growth_for_these_energies": {"favours_the_defect": "most", "chemical_potentials_from_elements_at_0_K_eV": {"Be": -0.36, "Mg": -0.42}, "in_equilibrium_with": ["solid Mg₃BeAl₈O₁₆ from the Materials Project"]}, "unpaired_electrons": {"+1": 1, "0": 0}, "capture_of_a_carrier": {"charge_before": 1, "captures": "electron", "zero_phonon_line_eV": 6.02, "relaxation_energy_eV": 1.75, "mean_phonon_energy_meV": 69, "huang_rhys_factor": 25.3, "classical_barrier_to_nonradiative_capture_eV": 2.61, "emission_peak_if_radiative_eV": 4.27, "emission_width_at_300_K_eV": 0.88}}, "bader_charges": {"method": "Bader's partition of r²SCAN's density in our DFT code, on VASP's structures and spins, in units of e. They are usually much smaller than formal charges.", "by_the_cell's_charge": {"0": {"guest": 1.78, "atom_that_it_replaces": 1.75, "nearest_neighbours": [{"element": "O", "count": 4, "mean_charge": -1.74, "in_the_perfect_crystal": -1.73}]}}}, "second_code": {"method": "Our DFT code repeated the stable states in r²SCAN as single points on VASP's structures and spins, with its own PAW files and its own energies of the elements. It then searched each for a lower electronic state, with the spin free and the atoms held. The structures, the band edges, any change in a larger supercell and any hydrogen-like estimate are taken from the first calculation, so those aren't checked. For a localised carrier only the closed shell at its structure was repeated, since its energy is taken from that.", "levels_above_valence_band": {"(+1/0)": {"VASP_eV": 1.16, "dft_eV": 1.14, "difference_as_percent_of_the_gap": -0.2}}, "formation_energy_from_the_elements_in_mid_gap": {"VASP_eV": 0.79, "dft_eV": 0.73, "difference_as_percent": -7.6}, "search_by_charge": {"0": "It found no state more than 0.05 eV lower."}}}, "HSE06": {"method": {"name": "HSE06 supercell at one k-point, with the atoms relaxed from where r²SCAN left them after a search in PBEsol, and corrected for its size, with r²SCAN's changes of energy in a larger supercell of 182 atoms", "program": "Our DFT code, after the semilocal runs in VASP 6.6.1, with our own scripts for the search, the relaxations and the size correction", "known_error": "As it's run here, against 18 measured levels of s and p elements on a site (13 in Si or Ge), this method was 0.08 eV off on average, or 9% of the gap (36% at worst), and mostly too high, where guessing mid-gap is 32% off. That passed our mark. The tests of the method as it's run here weren't blind: the calculation, and our rules for which values count, were refined after results on those cases had been seen, though nothing was fitted to them. It usually binds a localised hole less deeply than the study in r²SCAN does."}, "values": {"host_band_gap_eV": 7.18, "stable_charges": [2, 1, 0], "transition_levels": [{"charges": "+2/+1", "above_valence_band_eV": 0.29, "below_conduction_band_eV": 6.89}, {"charges": "+1/0", "above_valence_band_eV": 0.37, "below_conduction_band_eV": 6.81}], "capture_of_a_carrier": {"charge_before": 1, "captures": "electron", "zero_phonon_line_eV": 6.81, "relaxation_energy_eV": 1.74, "mean_phonon_energy_meV": 70, "huang_rhys_factor": 24.8, "classical_barrier_to_nonradiative_capture_eV": 3.68, "emission_peak_if_radiative_eV": 5.07, "emission_width_at_300_K_eV": 0.88}, "further_charges_may_be_stable": true}}, "DD-RSH-CAM": {"method": {"name": "DD-RSH-CAM supercell at one k-point, with the atoms relaxed from where r²SCAN left them after a search in PBEsol, and corrected for its size, with r²SCAN's changes of energy in a larger supercell of 182 atoms", "program": "Our DFT code, after the semilocal runs in VASP 6.6.1, with our own scripts for the search, the relaxations and the size correction", "known_error": "As it's run here, against 16 measured levels of s and p elements on a site (13 in Si or Ge), this method was 0.10 eV off on average, or 10% of the gap (42% at worst), and mostly too high, where guessing mid-gap is 31% off. That passed our mark. It gave no value for 2 more. The tests of the method as it's run here weren't blind: the calculation, and our rules for which values count, were refined after results on those cases had been seen, though nothing was fitted to them. Localised holes have come out over 1 eV too deep, which for Li in MgO is over 150% of the measured depth."}, "values": {"host_band_gap_eV": 9.23, "stable_charges": [2, 1, 0], "transition_levels": [{"charges": "+2/+1", "above_valence_band_eV": 1.58, "below_conduction_band_eV": 7.66}, {"charges": "+1/0", "above_valence_band_eV": 2.09, "below_conduction_band_eV": 7.15}], "capture_of_a_carrier": {"charge_before": 1, "captures": "electron", "zero_phonon_line_eV": 7.15, "relaxation_energy_eV": 1.93, "mean_phonon_energy_meV": 74, "huang_rhys_factor": 26.0, "classical_barrier_to_nonradiative_capture_eV": 3.52, "emission_peak_if_radiative_eV": 5.21, "emission_width_at_300_K_eV": 0.94}, "further_charges_may_be_stable": true}}}, "agreement": "The functionals r²SCAN, HSE06 and DD-RSH-CAM agree that this defect can turn positive (a donor level), but not on its charges: in r²SCAN it is stable at a charge of +1 and 0; in HSE06 and DD-RSH-CAM at +2, +1 and 0. A level counts here however deep it is, and needn't dope the crystal. Further charges may be stable in HSE06 and DD-RSH-CAM. Of the levels that can be compared, (+1/0) differs most: r²SCAN, HSE06 and DD-RSH-CAM put it 16%, 5% and 23% of the way up their gaps, and differ by 18% of the gap. These results aren't independent: the hybrids start from r²SCAN's structures and spins, or from each other's, and try no other charge, and r²SCAN takes HSE06's band edges.", "formation_energy_from_the_elements_in_mid_gap": {"about": "The guest comes from its element at 0 K, and any atom that it replaces returns to its own, so no compound limits their chemical potentials. The Fermi level is in the middle of HSE06's gap, and each method has its own lowest charge there. The elements have r²SCAN's structures and magnetic orders in each method, but for weak moments and moves worth under 0.05 eV, and any change that r²SCAN found in a larger supercell is added in each. Unless it's noted otherwise, the r²SCAN and rev-vdW-DF2 values are VASP's, shifted by our DFT code's difference from it on single points in r²SCAN. The HSE06 value comes from the same code and supercells as its levels, with no dispersion forces. The rev-vdW-DF2 value comes from single points in VASP on r²SCAN's structures and spins, at each charge within 0.5 eV of the lowest in r²SCAN. HSE06's and rev-vdW-DF2's formation energies haven't been checked against measurements.", "r²SCAN": {"program": "VASP, shifted towards our DFT code", "charge": 0, "energy_eV": 0.73}, "HSE06": {"program": "our DFT code", "charge": 0, "energy_eV": 0.7, "by_charge_with_fermi_level_at_valence_band_top_eV": {"+2": 0.04, "+1": 0.33, "0": 0.7}}, "rev-vdW-DF2": {"program": "VASP, shifted towards our DFT code", "charge": 0, "energy_eV": 0.42}, "agreement": {"on_the_sign": "they agree", "spread_eV": 0.31, "spread_as_percent_of_the_mean_size": 50}}, "explaining_quantities": {"about": "These are for the first supercell, and the charges that came out stable, except those whose energy is only an estimate. Each functional relaxes from the last one's structure, and stops once it's predicted to gain under 8 meV more (16 in r²SCAN, after its first step), so distances may be a few hundredths of an Å off its own minimum, or still the last one's. One k-point can split bonds that should be equal, by as much as 6% for a soft centre in a narrow gap, and so a splitting of that size doesn't show a real distortion. A guest's move off its site may be false too. Orbitals are Kohn–Sham ones at the supercell's one k-point, which misses the band edges, and count from that functional's own valence-band top with no correction for the cell's charge, so they aren't transition levels. The nearest atoms needn't all be bonded.", "host_band_edges_on_r²SCAN's_structure_with_the_mean_potentials_aligned": {"r²SCAN": {"valence_band_top_eV": 0.0, "conduction_band_bottom_eV": 6.2}, "HSE06": {"valence_band_top_eV": -0.86, "conduction_band_bottom_eV": 6.32}}, "host_static_permittivity_in_r²SCAN_principal_values": [8.0, 8.0, 8.0], "r²SCAN": {"moments_and_shares": "within VASP's atomic spheres", "nearest_atoms_of_the_replaced_atom_Å": {"O": [1.94, 1.94, 1.94, 1.94]}, "by_charge": {"+1": {"nearest_atoms_Å": {"O": [1.63, 1.63, 1.63, 2.59]}, "guest_off_its_site_Å": 0.53, "largest_move_of_a_host_atom_Å": 0.21, "percent_of_the_trapped_carrier_on_the_guest": 0}, "0": {"no_atom_moved_in_this_functional": true, "nearest_atoms_Å": {"O": [1.76, 1.77, 1.77, 1.77]}, "guest_off_its_site_Å": 0.0, "largest_move_of_a_host_atom_Å": 0.18, "the_cell's_moment_μB": 0, "highest_filled_orbital": {"eV": 0.02, "percent_on_the_guest": 0}, "lowest_empty_orbital": {"eV": 6.95, "percent_on_the_guest": 1}}}}, "HSE06": {"moments_and_shares": "Hirshfeld's and Voronoi's, in our DFT code", "nearest_atoms_of_the_replaced_atom_Å": {"O": [1.94, 1.94, 1.94, 1.94]}, "by_charge": {"+2": {"nearest_atoms_Å": {"O": [1.66, 1.71, 1.71, 1.9]}, "guest_off_its_site_Å": 0.3, "largest_move_of_a_host_atom_Å": 0.8, "the_cell's_moment_μB": 0, "highest_filled_orbital": {"eV": 0.05, "percent_on_the_guest": 0}, "lowest_empty_orbital": {"eV": 5.6, "percent_on_the_guest": 2}}, "+1": {"nearest_atoms_Å": {"O": [1.63, 1.63, 1.63, 2.58]}, "guest_off_its_site_Å": 0.51, "largest_move_of_a_host_atom_Å": 0.21, "the_cell's_moment_μB": 1, "moment_on_the_guest_μB": 0.01, "highest_filled_orbital": {"eV": -0.03, "percent_on_the_guest": 0}, "lowest_empty_orbital": {"eV": 1.79, "percent_on_the_guest": 2}}, "0": {"no_atom_moved_in_this_functional": true, "nearest_atoms_Å": {"O": [1.76, 1.77, 1.77, 1.77]}, "guest_off_its_site_Å": 0.0, "largest_move_of_a_host_atom_Å": 0.18, "the_cell's_moment_μB": 0, "highest_filled_orbital": {"eV": 0.02, "percent_on_the_guest": 0}, "lowest_empty_orbital": {"eV": 7.95, "percent_on_the_guest": 1}}}}, "DD-RSH-CAM": {"moments_and_shares": "Hirshfeld's and Voronoi's, in our DFT code", "nearest_atoms_of_the_replaced_atom_Å": {"O": [1.95, 1.95, 1.95, 1.95]}, "by_charge": {"+2": {"nearest_atoms_Å": {"O": [1.66, 1.71, 1.72, 1.91]}, "guest_off_its_site_Å": 0.31, "largest_move_of_a_host_atom_Å": 0.81, "the_cell's_moment_μB": 0, "highest_filled_orbital": {"eV": 0.06, "percent_on_the_guest": 0}, "lowest_empty_orbital": {"eV": 8.53, "percent_on_the_guest": 2}}, "+1": {"nearest_atoms_Å": {"O": [1.63, 1.63, 1.63, 2.63]}, "guest_off_its_site_Å": 0.56, "largest_move_of_a_host_atom_Å": 0.22, "the_cell's_moment_μB": 1, "moment_on_the_guest_μB": 0.01, "highest_filled_orbital": {"eV": -0.04, "percent_on_the_guest": 0}, "lowest_empty_orbital": {"eV": 5.07, "percent_on_the_guest": 3}}, "0": {"nearest_atoms_Å": {"O": [1.78, 1.78, 1.78, 1.78]}, "guest_off_its_site_Å": 0.0, "largest_move_of_a_host_atom_Å": 0.17, "the_cell's_moment_μB": 0, "highest_filled_orbital": {"eV": 0.02, "percent_on_the_guest": 0}, "lowest_empty_orbital": {"eV": 10.06, "percent_on_the_guest": 1}}}}}, "structure": {"host": {"relaxed_in": "r²SCAN", "relaxed_by": "our DFT code", "origin_choice": 2, "cell": {"a": 8.085}, "sites": [["Mg", "8a", 0.125, 0.125, 0.125], ["Al", "16d", 0.5, 0.5, 0.5], ["O", "32e", 0.2636, 0.2636, 0.2636]], "starting_structure": "a measured one from the Crystallography Open Database"}, "defect_in_r²SCAN": {"supercell_vectors_Å": [[-8.085, -4.042, 4.042], [-4.042, 4.042, 8.085], [-4.042, 8.085, -4.042]], "the_16_nearest_atoms_from_the_guest_by_charge_Å": {"+1": [["O", -0.73, 0.72, -1.26], ["O", 1.27, 0.73, 0.72], ["O", -0.72, -1.28, 0.72], ["O", 1.5, -1.51, -1.48], ["O", -2.84, 0.6, 0.61], ["O", -0.61, 0.61, 2.84], ["O", -0.6, 2.85, 0.6], ["Mg", -1.73, 1.73, 1.72], ["Al", -0.68, -1.3, 2.71], ["Al", 1.29, 0.69, 2.72], ["Al", -2.72, 0.68, -1.28], ["Al", -0.69, 2.73, -1.29], ["Al", -2.72, -1.3, 0.69], ["Al", 1.29, 2.73, 0.69], ["O", 1.2, -1.2, 2.84], ["O", -2.84, -1.22, -1.2]], "0": [["O", -1.02, -1.02, 1.02], ["O", 1.02, -1.02, -1.02], ["O", -1.02, 1.02, -1.02], ["O", 1.02, 1.03, 1.02], ["Al", -3.0, 0.99, -0.99], ["Al", -0.99, -0.98, 3.0], ["Al", -0.99, 0.99, -3.0], ["Al", 3.0, -0.98, -0.99], ["Al", -3.0, -0.99, 0.99], ["Al", 3.0, 1.0, 0.98], ["Al", 0.99, -0.99, -3.01], ["Al", 0.98, 1.0, 3.0], ["Al", 0.99, -3.01, -0.99], ["Al", -0.99, 3.01, -0.99], ["Al", -0.99, -3.01, 0.99], ["Al", 0.99, 3.01, 0.99]]}}}, "notes": {"on all the methods": ["Charges from +2 to −2 were calculated, in a supercell of 84 atoms whose images lie 9.9 Å apart. There, at one mean-value k-point, away from Γ, VASP relaxed 29 defect structures with PBEsol, and then, with r²SCAN, the best at each charge that the defect held. A relaxation stops, often at its first step in the second functional, once it is predicted to gain under 4 meV more in the first or 8 meV in the second (16 after its first step), and that gain is counted. One that runs out of steps may have up to 50 meV left. The size correction (after Kumagai and Oba) uses a static permittivity of 8.0. Of the structures in PBEsol, 4 began from random distortions, at a charge of 0. Where PBEsol left other forms near the best there, the lowest few were relaxed in r²SCAN too. Next, two in PBEsol began from the best structure of a nearby charge. Last, at +2, five in PBEsol began with two of the host's O atoms joined, which led to a lower state at a charge of +2. That stage, with its finds carried to nearby charges, lowered the first supercell's own state by 0.23 eV at +2.", "An electron that might trap itself beside it wasn't sought.", "Only the nearest neighbours are listed, so longer bonds may be left out.", "Every value leaves out spin–orbit coupling, which in r²SCAN hardly changes the host's gap.", "The host was relaxed with its symmetry kept. On a coarser k-mesh that both codes took, VASP's gap with the supercell's PAW files differs from our DFT code's in HSE06 by −0.018 eV (−0.3%), and in DD-RSH-CAM by −0.079 eV (−0.9%). The conduction-band bottom is set by our DFT code's gap, so depths below it from VASP's cells would change by as much against VASP's own.", "DD-RSH-CAM's share of exact exchange comes from the electronic permittivity in r²SCAN, and wasn't made self-consistent. Fitted to the screening in the random-phase approximation on r²SCAN's bands, its inverse range is 1.50 Å⁻¹.", "The search can still miss a lower structure. In 91 settled defects of a random sample, twelve further random starting structures at each charge that they held lowered the least energy at some Fermi level by over 0.1 eV in 11, in r²SCAN's first supercell. The median of those falls was 0.4 eV (17% of the gap), and the largest 1.9 eV. Counting unstable charges too, 27 of 424 states fell by over 0.1 eV. This record's values include no such further random structures.", "At a charge of +2, the search's last stage replaced its earlier state, for a gain of under 0.5 eV. That earlier state could still be the lower in a larger supercell or a hybrid.", "To scale any error here, 0.1 eV is 1.4% of this crystal's gap in HSE06. The tests and other runs of ours that the methods' notes cite mostly used earlier builds of the programs."], "on r²SCAN": ["Aligned by the mean electrostatic potential, HSE06's valence-band top lies 0.86 eV below r²SCAN's, and its conduction-band bottom 0.11 eV above r²SCAN's, whose gap is 6.20 eV with the supercell's settings. Unless it is said below, a deep level stays put while those edges move, so its depth changes by that edge's shift.", "With r²SCAN, VASP also relaxed the states that are stable or nearly so in a larger supercell, of 182 atoms whose images lie 12.8 Å apart, and corrected them likewise. That changed their energies by −0.05 eV at +1 with the hole trapped and −0.04 eV at 0. The results include those changes, while the structures and the relaxation that follows a capture are the first cell's. Any other charge takes the change of the nearest one that was repeated without a trapped carrier. Counting from the valence-band top, the first cell alone gave (+1/0) at 1.15 eV.", "At the level (+1/0) the hole is localised on a single O (one with 3 Al and 1 Be neighbours). Its energy is taken from the orbital that it empties, in the distorted cell with that orbital filled, since r²SCAN would spread it out, and moves with the valence-band top from r²SCAN to HSE06.", "At a charge of 0, it has 4 O at 1.77 Å, where Mg had 4 O at 1.94 Å. At a charge of +1 the defect has the localised hole. 72% of its orbital is on one O, with 19% in all on three more O nearby. The first O's bond to Be, of 1.77 Å, lengthens by 0.83 Å, and its 3 bonds to Al, of 1.99 Å, shorten by 0.04 Å. The O moves 0.36 Å relative to those neighbours.", "At a charge of +2 it or the atoms near it can rearrange, but the best such structure that was found misses being stable by 0.63 eV where it comes nearest: it has 4 O at 1.67 to 1.89 Å, where Mg had 4 O at 1.94 Å, and lies 0.3 Å off the site, and 2 O atoms have moved 0.7 to 0.8 Å off their sites, and two O have formed a bond of 1.55 Å.", "At a charge of +1 the defect can capture an electron from the conduction-band bottom, which frees 6.02 eV. The atoms then move, by 2.4 amu^½ Å in mass-weighted distance, and give 1.75 eV to phonons, so the emission peaks at 4.27 eV. Of that relaxation, 0.44 eV is the correction for the cell's size, mostly for the ions' polarisation beyond it. The motion and its forces are only those within the cell. By the forces that set off that motion, the phonons' mean energy is 69 meV, and so the Huang–Rhys factor is 25. That makes the band 0.82 eV wide at half its height in the cold, and 0.88 eV at 300 K. The two states' parabolas cross 2.6 eV up, which is the classical barrier to capture without light. Any error in HSE06's gap passes into these energies. Stiff modes rule the phonons' mean energy, so the Huang–Rhys factor is a lower bound. In our tests of an earlier version of this method in GaN, emission peaks were 0.15 to 0.9 eV too low, or 4 to 26% of its gap.", "By this method a hole also traps itself in the perfect crystal, by 0.67 eV, so no more than the rest of its depth binds it to the defect.", "O₂ is taken as no richer than at 1000 K and 1 bar, and all else is at 0 K. With the Fermi level less than 0.49 eV above the valence-band top its energy is below zero, so it would form until it had pushed the Fermi level back.", "HSE06 often makes so wide a gap too narrow, by a few tenths of an eV or, in the widest, by over 2 eV, so levels may lie further from one edge or both than is given, and one just inside the true gap may be missed. The edges' error also passes into the formation energies of charged states, and of those with a shallow or localised carrier.", "The chemical potentials rest on energies at 0 K in r²SCAN, by our DFT code, of the elements, the host and any competing phases, each relaxed within its symmetry and searched for lower magnetic states in small cells. Those phases were picked from lists of known and predicted crystals by earlier calculations and learned potentials' estimates, so one may have been missed. Unmeasured cells that seem to be only the host with a little of the guest weren't counted.", "The formation energy depends only on the difference between the two chemical potentials, and other pairs may give the same."], "on HSE06": ["Our DFT code then relaxed the perfect cell and four of the defect's structures in HSE06, on the same lattice. The perfect cell's atoms hardly moved. The valence-band top and the gap of 7.18 eV are HSE06's by our DFT code for the crystal's own cell, whose atoms were relaxed likewise, but on a k-mesh and with its symmetry kept. That hardly changed the gap.", "At each structure's end our DFT code searched for a lower electronic state, with the net spin free. The atoms were held in that search, so it can miss a state that is lower only once they have moved. For the states that count it found none more than 0.03 eV lower.", "With r²SCAN, VASP also relaxed the states that are stable or nearly so in a larger supercell, of 182 atoms whose images lie 12.8 Å apart, and corrected them likewise. That changed their energies by −0.05 eV at +1 and −0.04 eV at 0. HSE06 wasn't run in that cell, and its energies at those charges are given the same changes. Any other charge takes the change of the nearest one that was repeated without a trapped carrier. Where its own hole is spread and not trapped, that state takes the change of the one without it.", "As the Fermi level rises through the gap, the defect's charge goes from +2 to +1, then 0. (+2/+1) lies 0.29 eV above the valence-band top and 6.89 eV below the conduction-band bottom. (+1/0) lies 0.37 eV above the valence-band top and 6.81 eV below the conduction-band bottom. No negative state was found to be stable in the gap.", "Counting from the valence-band top, the study from r²SCAN's energies, in the same gap, has (+1/0) at 1.16 eV. That study's energy at a charge of +1 isn't plain r²SCAN's, whose self-interaction tends to spread a carrier. The trapped hole's energy is taken from its orbital, as calculated in the same structure without that carrier.", "At a charge of 0, it has 4 O at 1.77 Å, where Mg had 4 O at 1.94 Å. At a charge of +1, with one unpaired electron and 68% of the atoms' spin on one O, it has 3 O at 1.63 Å, where Mg had 4 O at 1.94 Å (of which 1 O is now 2.58 Å away), and lies 0.5 Å off the site. At a charge of +2, it has 4 O at 1.66 to 1.90 Å, where Mg had 4 O at 1.94 Å, and lies 0.3 Å off the site, and 2 O atoms have moved 0.8 Å off their sites, and two O have formed a bond of 1.49 Å.", "The defect's own relaxation in HSE06 gained 0.04 eV at +2, 0.01 eV at +1 and 0.00 eV at 0. With self-interaction taken out, the study in r²SCAN traps a hole 1.16 eV from the valence-band top, at a charge of +1. Methods can differ by half an eV or more on such a carrier, even on one structure.", "At a charge of +1 the defect can capture an electron from the conduction-band bottom, which frees 6.81 eV. The atoms then move, by 2.4 amu^½ Å in mass-weighted distance, and give 1.74 eV to phonons, so the emission peaks at 5.07 eV. Of that relaxation, 0.43 eV is the correction for the cell's size, mostly for the ions' polarisation beyond it. The motion and its forces are only those within the cell. By the forces that set off that motion, the phonons' mean energy is 70 meV, and so the Huang–Rhys factor is 25. That makes the band 0.82 eV wide at half its height in the cold, and 0.88 eV at 300 K. The two states' parabolas cross 3.7 eV up, which is the classical barrier to capture without light. Any error in HSE06's gap passes into these energies. Stiff modes rule the phonons' mean energy, so the Huang–Rhys factor is a lower bound. This hybrid's light, as it's calculated here, wasn't checked against measurement.", "That near the valence-band top, and at so high a charge, (+2/+1) may not lie in the gap at all, given the error of the correction for the cell's size.", "The charge +1 is stable by only 0.04 eV, which is within this method's error, so it may not be stable at all. In the study in r²SCAN, the last hole at a charge of +2 is bound hardly more deeply, if at all, than one that traps itself in the perfect crystal, which gains 0.67 eV with its self-interaction avoided. So it may belong or pass to the host, and that charge may not be stable. HSE06 often makes so wide a gap too narrow, by a few tenths of an eV or, in the widest, by over 2 eV, so levels may lie further from one edge or both than is given, and one just inside the true gap may be missed.", "The search didn't go past a charge of +2, at which two O are bonded to each other. Such a state can often take a further hole, so a higher charge may be stable.", "The search can miss holes that are trapped on separate anions, and the hybrid was given a further start for them only where its notes say so, on one choice of atoms. So a state with several holes may lie lower than any here, by some tenths of an eV or more, which would move or add levels on the valence band's side.", "At a charge of +2, some of the holes are in a bond between the host's own O atoms. In HSE06 the lowest such bond that we found in the perfect crystal, calculated likewise, has its own level (+2/0) 0.03 eV above the valence-band top. To move two of the defect's holes into one far away would cost 0.60 eV at +2 (by that bond's energy in the first supercell).", "This Be has no valence electron left to give once the defect's charge is 0, so at +2 the further holes are on the host's atoms."], "on DD-RSH-CAM": ["Our DFT code then relaxed the perfect cell and four of the defect's structures in DD-RSH-CAM, on the same lattice. The perfect cell's atoms moved by up to 0.01 Å, which gained 0.05 eV, and the defect's structures were given the same moves beforehand. The valence-band top and the gap of 9.24 eV are DD-RSH-CAM's by our DFT code for the crystal's own cell, whose atoms were relaxed likewise, but on a k-mesh and with its symmetry kept. That narrowed the gap by 0.02 eV. DD-RSH-CAM's share of exact exchange falls from 100% at short range to 34% at long range, which is the inverse of the crystal's electronic permittivity, and is half way between at 0.3 Å.", "At each structure's end our DFT code searched for a lower electronic state, with the net spin free. The atoms were held in that search, so it can miss a state that is lower only once they have moved. For the states that count it found none more than 0.03 eV lower.", "With r²SCAN, VASP also relaxed the states that are stable or nearly so in a larger supercell, of 182 atoms whose images lie 12.8 Å apart, and corrected them likewise. That changed their energies by −0.05 eV at +1 and −0.04 eV at 0. DD-RSH-CAM wasn't run in that cell, and its energies at those charges are given the same changes. Any other charge takes the change of the nearest one that was repeated without a trapped carrier. Where its own hole is spread and not trapped, that state takes the change of the one without it.", "As the Fermi level rises through the gap, the defect's charge goes from +2 to +1, then 0. (+2/+1) lies 1.58 eV above the valence-band top and 7.66 eV below the conduction-band bottom. (+1/0) lies 2.09 eV above the valence-band top and 7.15 eV below the conduction-band bottom. No negative state was found to be stable in the gap.", "Counting from the valence-band top, the study from r²SCAN's energies, in HSE06's gap of 7.2 eV, has (+1/0) at 1.16 eV. That puts (+1/0) 6.02 eV below HSE06's conduction-band bottom. That study's energy at a charge of +1 isn't plain r²SCAN's, whose self-interaction tends to spread a carrier. The trapped hole's energy is taken from its orbital, as calculated in the same structure without that carrier.", "At a charge of 0, it has 4 O at 1.78 Å, where Mg had 4 O at 1.95 Å. At a charge of +1, with one unpaired electron and 79% of the atoms' spin on one O, it has 3 O at 1.63 Å, where Mg had 4 O at 1.95 Å (of which 1 O is now 2.63 Å away), and lies 0.6 Å off the site. At a charge of +2, it has 4 O at 1.66 to 1.91 Å, where Mg had 4 O at 1.95 Å, and lies 0.3 Å off the site, and 2 O atoms have moved 0.8 Å off their sites, and two O have formed a bond of 1.47 Å.", "The defect's own relaxation in DD-RSH-CAM gained 0.11 eV at +2, 0.05 eV at +1 and 0.00 eV at 0. With self-interaction taken out, the study in r²SCAN traps a hole 1.16 eV from the valence-band top, at a charge of +1. Methods can differ by half an eV or more on such a carrier, even on one structure.", "At a charge of +1 the defect can capture an electron from the conduction-band bottom, which frees 7.15 eV. The atoms then move, by 2.7 amu^½ Å in mass-weighted distance, and give 1.93 eV to phonons, so the emission peaks at 5.21 eV. Of that relaxation, 0.45 eV is the correction for the cell's size, mostly for the ions' polarisation beyond it. The motion and its forces are only those within the cell. By the forces that set off that motion, the phonons' mean energy is 74 meV, and so the Huang–Rhys factor is 26. That makes the band 0.89 eV wide at half its height in the cold, and 0.94 eV at 300 K. The two states' parabolas cross 3.5 eV up, which is the classical barrier to capture without light. Any error in DD-RSH-CAM's gap passes into these energies. Stiff modes rule the phonons' mean energy, so the Huang–Rhys factor is a lower bound. This hybrid's light, as it's calculated here, wasn't checked against measurement.", "In the study in r²SCAN, the last hole at a charge of +2 is bound hardly more deeply, if at all, than one that traps itself in the perfect crystal, which gains 0.67 eV with its self-interaction avoided. So it may belong or pass to the host, and that charge may not be stable. In our tests on oxides of Zn, Cd or main-group metals, DD-RSH-CAM's gap was usually wider than the measured one, in nine of them by 0.7 eV on average. So this gap may be too wide, and levels may lie nearer one edge or both than is given.", "The search didn't go past a charge of +2, at which two O are bonded to each other. Such a state can often take a further hole, so a higher charge may be stable.", "The search can miss holes that are trapped on separate anions, and the hybrid was given a further start for them only where its notes say so, on one choice of atoms. So a state with several holes may lie lower than any here, by some tenths of an eV or more, which would move or add levels on the valence band's side.", "At a charge of +2, some of the holes are in a bond between the host's own O atoms. In DD-RSH-CAM the lowest such bond that we found in the perfect crystal, calculated likewise, has its own level (+2/0) 1.51 eV above the valence-band top. To move two of the defect's holes into one far away would cost 0.65 eV at +2 (by that bond's energy in the first supercell).", "This Be has no valence electron left to give once the defect's charge is 0, so at +2 the further holes are on the host's atoms."]}, "run_times": ["HSE06 single point, with a search for lower states, in our DFT code, 2 runs (84 atoms): 81 to 163 s each on 8 vCPUs (AMD EPYC).", "HSE06 relaxation, with a search for lower states, in our DFT code, 5 runs (84 atoms): 75 to 1,096 s each on 8 vCPUs (AMD EPYC, Intel Xeon).", "HSE06 band edges of the host in our DFT code (14 atoms): 12 s on 16 vCPUs (AMD EPYC).", "HSE06 relaxation of the host's own cell in our DFT code (14 atoms): 20 s on 8 vCPUs (AMD EPYC).", "HSE06 band edges of the host in our DFT code (14 atoms): 80 s on 8 vCPUs (Intel Xeon).", "DD-RSH-CAM single point, with a search for lower states, in our DFT code, 2 runs (84 atoms): 150 to 335 s each on 8 vCPUs (AMD EPYC).", "DD-RSH-CAM relaxation, with a search for lower states, in our DFT code, 5 runs (84 atoms): 305 to 1,901 s each on 8 vCPUs (AMD EPYC, Intel Xeon).", "DD-RSH-CAM band edges of the host in our DFT code (14 atoms): 18 s on 16 vCPUs (AMD EPYC).", "DD-RSH-CAM relaxation of the host's own cell in our DFT code (14 atoms): 108 s on 8 vCPUs (Intel Xeon).", "DD-RSH-CAM band edges of the host in our DFT code (14 atoms): 52 s on 8 vCPUs (AMD EPYC).", "HSE06 single point of a reference in our DFT code, 2 runs (2 atoms): 10 to 24 s each on 8 vCPUs (AMD EPYC).", "r²SCAN single point, with a search for lower states, in our DFT code, 3 runs (84 atoms): 34 to 54 s each on 8 vCPUs (AMD EPYC, Intel Xeon).", "r²SCAN single point of a reference in our DFT code, 2 runs (2 atoms): 3 to 4 s each on 8 vCPUs (AMD EPYC)."]}